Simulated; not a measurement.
{"formula": "BaAgW2O8", "space_group": "P-1", "property": "phonon spectrum", "method": {"name": "harmonic phonons by finite displacements in r²SCAN", "program": "Our DFT code for the forces and phonopy 4.13 for the interpolation, with our own scripts for the force constants and sums", "known_error": "In our tests of r²SCAN, 11 of 136 crystals with a measured structure had an imaginary mode, and in 7 crystals whose lowest mode was at 20i to 73i cm⁻¹, VASP's lay within 9 cm⁻¹ of it."}, "notes": ["The force constants are from frozen waves at 8 distinct wavevectors, on a superlattice that is at least 9 Å across.", "The LO–TO splitting is from Born charges and ε∞ found by perturbation theory in our DFT code with PBEsol+U, on the crystal as relaxed in PBEsol+U, with a U of 5 eV on Ag and 6.2 eV on W, so the longitudinal modes and the highest frequency are less sure than the rest.", "The optical frequencies at Γ are without the shift of the longitudinal modes.", "The zone's boundary is listed only where a wave doubles the cell.", "The dispersion's lines are in the reciprocal axes of the conventional cell, and run from Γ up to the wave that doubles the primitive cell. A point with * is interpolated, which is least sure for the lowest branches, and can make a real mode imaginary. At ζ = 0 the longitudinal modes have their shift for that direction. On a superlattice under 10 Å across, a low mode with * can be off by half or more, as one was in our test of HfVGe. Here the interpolation may well make the lowest modes too soft.", "A negative frequency is an imaginary one.", "Wavevectors q are in the reciprocal axes of the conventional cell.", "The values leave out spin–orbit coupling.", "The remaining notes are on the crystal's structure and ground state.", "r²SCAN can choose the wrong magnetic order, or give one to a crystal that really has none."], "caution": "Some of these results are doubtful; see the notes after them.", "values": {"has_imaginary_modes": true, "most_imaginary_frequency_cm-1": -18, "most_imaginary_at": "q = (1/2, 1/2, 1/2)", "highest_frequency_cm-1": 933, "optical_frequencies_at_gamma_cm-1": [39, 90, 98, 100, 106, 136, 138, 157, 181, 187, 206, 226, 227, 255, 256, 282, 292, 314, 360, 382, 386, 414, 465, 506, 540, 577, 682, 685, 707, 775, 775, 899, 920], "highest_longitudinal_frequency_at_gamma_cm-1": 933, "frequencies_at_zone_boundary_cm-1": {"q = (1/2, 1/2, 1/2)": [-18, 49, 66, 69, 92, 96, 106, 114, 136, 159, 165, 177, 179, 192, 209, 244, 244, 259, 276, 310, 336, 340, 390, 397, 435, 469, 523, 526, 604, 666, 694, 722, 789, 793, 907, 909], "q = (0, 0, 1/2)": [7, 40, 46, 56, 60, 99, 102, 110, 136, 140, 156, 186, 192, 211, 218, 228, 248, 269, 280, 308, 309, 370, 372, 400, 434, 474, 503, 538, 598, 684, 693, 698, 778, 794, 926, 929], "q = (0, 1/2, 1/2)": [20, 52, 54, 58, 76, 87, 90, 114, 117, 124, 159, 187, 197, 203, 207, 233, 257, 270, 287, 288, 313, 366, 381, 396, 410, 438, 510, 548, 563, 707, 714, 723, 780, 788, 905, 912], "q = (1/2, 0, 1/2)": [22, 40, 52, 70, 88, 95, 116, 116, 131, 149, 154, 180, 192, 196, 234, 235, 244, 254, 286, 298, 326, 331, 380, 400, 414, 430, 532, 532, 588, 684, 713, 713, 768, 787, 903, 920], "q = (0, 1/2, 0)": [24, 44, 47, 60, 78, 89, 106, 116, 132, 140, 161, 184, 191, 204, 210, 233, 248, 259, 287, 288, 313, 359, 384, 394, 431, 439, 512, 544, 568, 696, 708, 717, 769, 797, 908, 919], "q = (1/2, 0, 0)": [25, 53, 73, 76, 91, 92, 96, 120, 131, 140, 152, 181, 195, 198, 221, 249, 252, 264, 282, 301, 321, 332, 382, 398, 426, 428, 525, 536, 592, 693, 701, 722, 767, 795, 902, 911], "q = (1/2, 1/2, 0)": [40, 57, 61, 80, 83, 93, 96, 123, 132, 157, 167, 172, 177, 187, 222, 242, 242, 257, 282, 311, 329, 341, 386, 404, 406, 469, 522, 533, 613, 660, 700, 716, 789, 800, 908, 912]}, "dispersion_cm-1": {"(ζ, 0, 0)": {"ζ = 0": [0, 0, 0, 43, 90, 98, 100, 114, 136, 138, 157, 183, 187, 206, 227, 227, 255, 259, 282, 309, 314, 361, 382, 386, 416, 468, 506, 540, 648, 685, 689, 707, 775, 777, 899, 920], "ζ = 1/4*": [34, 38, 42, 68, 80, 94, 97, 117, 129, 143, 166, 177, 181, 199, 225, 240, 252, 261, 279, 311, 319, 346, 382, 391, 419, 448, 515, 540, 617, 685, 701, 714, 772, 788, 899, 917], "ζ = 1/2": [25, 53, 73, 76, 91, 92, 96, 120, 131, 140, 152, 181, 195, 198, 221, 249, 252, 264, 282, 301, 321, 332, 382, 398, 426, 428, 525, 536, 592, 693, 701, 722, 767, 795, 902, 911]}, "(0, ζ, 0)": {"ζ = 0": [0, 0, 0, 41, 92, 98, 100, 110, 137, 138, 157, 181, 187, 206, 227, 233, 255, 256, 282, 297, 314, 361, 382, 386, 414, 481, 506, 540, 588, 685, 697, 707, 775, 796, 902, 920], "ζ = 1/4*": [29, 34, 39, 64, 69, 89, 94, 119, 134, 139, 157, 182, 195, 196, 223, 232, 254, 259, 283, 293, 314, 359, 382, 392, 425, 459, 510, 542, 574, 696, 702, 709, 772, 797, 902, 922], "ζ = 1/2": [24, 44, 47, 60, 78, 89, 106, 116, 132, 140, 161, 184, 191, 204, 210, 233, 248, 259, 287, 288, 313, 359, 384, 394, 431, 439, 512, 544, 568, 696, 708, 717, 769, 797, 908, 919]}, "(0, 0, ζ)": {"ζ = 0": [0, 0, 0, 46, 90, 98, 100, 120, 137, 138, 157, 182, 187, 206, 227, 232, 255, 258, 282, 295, 314, 363, 382, 396, 428, 473, 506, 540, 589, 685, 688, 707, 775, 795, 920, 933], "ζ = 1/4*": [25, 26, 35, 39, 74, 99, 107, 120, 128, 140, 157, 186, 189, 209, 223, 229, 251, 262, 283, 301, 312, 365, 378, 399, 431, 474, 505, 539, 594, 684, 690, 703, 776, 795, 924, 931], "ζ = 1/2": [7, 40, 46, 56, 60, 99, 102, 110, 136, 140, 156, 186, 192, 211, 218, 228, 248, 269, 280, 308, 309, 370, 372, 400, 434, 474, 503, 538, 598, 684, 693, 698, 778, 794, 926, 929]}}, "density_of_states": {"bin_width_cm-1": 50, "percent_of_modes": [6, 12, 9, 10, 7, 9, 6, 6, 5, 1, 6, 2, 1, 4, 5, 5, 0, 0, 5], "percent_imaginary": 0.5}, "mean_frequency_cm-1": null, "zero_point_energy_meV_per_atom": null, "vibrational_entropy_J_per_K_mol_atoms": null, "isochoric_heat_capacity_J_per_K_mol_atoms": null}, "structure": {"cell": {"a": 4.965, "b": 6.244, "c": 6.738, "alpha": 108.26, "beta": 91.32, "gamma": 110.83}, "sites": [["Ag", "1a", 0, 0, 0], ["Ba", "1f", 0.5, 0, 0.5], ["W", "2i", 0.2476, 0.5222, 0.8453], ["O", "2i", 0.1355, 0.676, 0.1601], ["O", "2i", 0.2258, 0.7853, 0.797], ["O", "2i", 0.285, 0.3461, 0.5961], ["O", "2i", 0.3519, 0.3113, 0.0043]], "relaxed_in": "r²SCAN", "starting_structure": "a calculated one from the Alexandria database"}, "ground_state": {"method": "r²SCAN", "program": "our DFT code", "energy_above_hull_meV_per_atom": 40, "magnetic_order": "antiferromagnetic"}, "notes_on_the_results": {"notes": ["There are imaginary modes at 1 of the 8 wavevectors that were calculated. The lowest calculated mode is 18i cm⁻¹ at q = (1/2, 1/2, 1/2). It has 40% of its kinetic energy on Ba, 29% on W and 27% on O. O moves furthest. So the crystal would probably distort at 0 K, unless zero-point motion prevents it. Heat can make such a structure stable, which harmonic phonons can't show. The interpolation between the waves goes down to 32i cm⁻¹, which may be its own error.", "The sums over the modes don't count as values, since they need every mode to be real. With every imaginary mode, which is 0.5% of all, taken as a real one of the same size, the sums over the zone give a mean frequency of 350 cm⁻¹, a zero-point energy of 65.1 meV per atom, and at 298 K an entropy of 24.2 and a heat capacity of 19.1 J/(K·mol of atoms). The lowest gap in the spectrum runs from 548 to 563 cm⁻¹.", "The forces are those of its calculated antiferromagnetic order at 0 K.", "The remaining notes are on the crystal's structure and ground state.", "Without a U, the gap in r²SCAN of a compound with moments on an open d shell can be several times too narrow."]}, "run_times": {"this_property": ["Our DFT code, r²SCAN single point, 178 runs (spin-polarised): from 24 s (24 atoms, 192 k-points) to 2.7 min (48 atoms, 96 k-points) on 16 vCPUs, summing to 3.9 h.", "Our DFT code, PBEsol+U single point, 4 runs (24 atoms, spin-polarised): from 8 s (32 k-points) to 24 s (144 k-points) on 16 vCPUs (AMD EPYC), summing to 63 s.", "Our DFT code, PBEsol+U single point, 2 runs (24 atoms, 18 k-points, spin-polarised, light settings): 15 to 19 s each on 4 vCPUs (AMD EPYC).", "Our DFT code, PBEsol+U search for the lowest filling of the orbitals, 2 runs (24 atoms, 12 k-points, spin-polarised, light settings): 16 to 18 s each on 4 vCPUs (AMD EPYC).", "Our DFT code, PBEsol+U relaxation (24 atoms, 60 k-points, spin-polarised, 8 steps): 33 s on 16 vCPUs (AMD EPYC).", "Our DFT code, PBEsol+U single point with band energies, 2 runs (24 atoms, 120 k-points, spin-polarised): 44 s (bands at 106 k-points) and 50 s (bands at 225 k-points) on 16 vCPUs (AMD EPYC).", "Our DFT code, PBEsol+U DFPT permittivity and Born charges with their ground state (24 atoms, 120 k-points, spin-polarised): 23 min on 32 vCPUs (Intel Xeon).", "phonopy, phonon spectrum and thermal properties from given force constants (12 atoms): 6 s on 4 vCPUs (AMD EPYC).", "phonopy, phonon density of states from given force constants (12 atoms): 3 s on 4 vCPUs (AMD EPYC).", "phonopy, phonon dispersion from given force constants (12 atoms): 1 s on 4 vCPUs (AMD EPYC).", "Together these used 75 vCPU-hours."]}}